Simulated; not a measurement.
{"material": "amorphous Al₆₃Y₂₀Zr₁₇ oxide", "family": "amorphous high-κ oxides", "design": {"base": "Al", "second": "Y", "second_percent": 20, "third": "Zr", "third_percent": 17, "fourth": null, "fourth_percent": 0, "nitrogen": 0}, "nominal_atomic_percent": {"Al": 24.37, "O": 61.32, "Y": 7.74, "Zr": 6.58}, "method": "One cell of this glass, which learned potentials quenched from the melt and DFT then relaxed. One cell's values scatter about the glass's. Springs kept the hot anions from pairing. So fast a quench leaves more disorder than a real glass has, and the composition may really crystallise or unmix. VASP then calculated the cells in r²SCAN+rVV10 at one k-point, without spin. A cell counts as relaxed if no force is over 0.15 eV/Å. A learned potential proposes how the ions follow a strain or a field, and directions in which it slides are pinned. That can leave one cell's modulus a fifth too high. The moduli are Voigt's averages, an upper bound. Neighbours are counted within 1.32 times the cation's usual distance to its three nearest anions, and their means are over the cations. The mean bond length averages each kind of bond's median. The formation energy is from the elements' crystals and molecules, whose runs had their own cutoff and k-meshes, with no correction. The electrons' responses are plain r²SCAN's. The spectrum is of independent electrons on a finer mesh, with the empty bands raised by HSE06's shift. Tauc's line is fitted where α is 30,000 to 200,000 per cm, and no gap is given where it ends well below the cells' lowest transitions. The index is at 633 nm, from ε∞ in a finite field, with that spectrum's dispersion.", "check_against_measurements": {"summary": "Against measurements on dense films and bulk glasses of oxides and oxynitrides, this method's mean error, and its root-mean-square error in a change, were: density 1% low and 5% (45 cases); Young's modulus 18% low and 21% (29 cases); index 1% high and 3% (34 cases); dielectric constant κ 3% low and 37% (76 cases); Tauc gap 13% low and 23% (31 cases, and 1 with no value). Over amorphous materials of all sorts, they were 1% high and 2% for 50 bond lengths, and 1% high and 13% for 53 coordination numbers. No formation energy or thermal conductivity was compared.", "properties": {"density": {"bar": "met", "least_change_taken_as_resolved": "12%"}, "Young's modulus": {"bar": "missed, with an error in a change of 21% (23% among films), against a bar of 11% and 64% for predicting no change", "least_change_taken_as_resolved": "26%"}, "refractive index": {"bar": "missed, with an error in a change of 4.1% among films, against a bar of 3.5% and 19% for predicting no change", "least_change_taken_as_resolved": "7%"}, "dielectric constant κ": {"bar": "missed, with an error in a change of 37% (45% among films), against a bar of 15% and 90% for predicting no change", "least_change_taken_as_resolved": "57%"}, "Tauc gap": {"bar": "missed, with an error in a change of 23%, against a bar of 9% and 39% for predicting no change", "least_change_taken_as_resolved": "26%"}, "mean bond length": {"bar": "missed, with an error in a change of 2.7% among films, against a bar of 2% and 22% for predicting no change", "least_change_taken_as_resolved": "4%"}, "mean coordination number": {"bar": "missed, with an error in a change of 13% (15% among films), against a bar of 10% and 69% for predicting no change", "least_change_taken_as_resolved": "17%"}}}, "atoms_in_the_cell": {"Al": 24, "O": 60, "Y": 8, "Zr": 6}, "density_g_per_cm3": 4.19, "youngs_modulus_gpa": 143.491, "mean_coordination": 5.421, "mean_bond_length_angstrom": 2.003, "formation_energy_ev_per_atom": -3.453, "static_dielectric_constant": 13.692, "refractive_index": 1.852, "tauc_gap_ev": 5.591, "bulk_modulus_gpa": 107.364, "shear_modulus_gpa": 56.172, "electronic_dielectric_constant": 3.357, "hse06_gap_between_levels_at_gamma_ev": 5.552, "failures": [], "structure_from_the_learned_potential": {"cubic_cell_side_angstrom": 10.452, "positions_angstrom": {"Al": [[7.948, 0.747, 0.524], [7.102, 9.02, 9.362], [3.523, 7.068, 5.094], [1.714, 10.37, 1.588], [2.486, 1.601, 6.221], [5.441, 1.518, 5.786], [0.448, 2.38, 10.345], [1.427, 8.053, 10.36], [6.337, 7.926, 3.761], [3.519, 4.263, 5.865], [2.892, 0.75, 9.258], [7.766, 3.934, 0.797], [4.306, 8.397, 9.374], [5.722, 1.468, 8.772], [6.129, 3.99, 7.614], [10.059, 2.087, 2.423], [0.862, 3.136, 7.775], [6.793, 3.201, 3.511], [6.828, 10.443, 3.54], [0.591, 5.524, 6.304], [4.489, 8.938, 1.498], [4.525, 9.621, 6.981], [3.619, 9.859, 4.022], [6.004, 6.566, 0.277]], "O": [[3.55, 4.305, 0.559], [3.352, 10.292, 2.293], [2.073, 4.478, 6.918], [8.649, 9.623, 10.284], [2.427, 0.187, 5.166], [4.869, 6.655, 9.334], [7.971, 6.796, 5.558], [7.348, 9.163, 4.649], [0.006, 6.91, 10.341], [9.115, 4.577, 10.398], [5.018, 7.138, 1.688], [5.412, 3.244, 9.025], [9.887, 6.249, 2.353], [2.967, 8.167, 3.805], [1.232, 3.932, 9.531], [7.154, 0.569, 9.213], [1.749, 6.899, 5.608], [3.753, 7.996, 6.601], [5.588, 9.098, 0.058], [4.728, 4.919, 6.981], [0.764, 0.798, 2.736], [4.881, 10.233, 5.291], [0.843, 9.154, 9.086], [7.386, 4.162, 4.879], [5.222, 3.472, 2.69], [5.47, 9.329, 2.999], [0.84, 8.791, 1.513], [7.511, 7.314, 10.205], [3.375, 5.32, 4.52], [0.809, 2.168, 6.084], [5.307, 7.003, 4.793], [7.209, 5.28, 7.895], [9.325, 2.089, 3.996], [9.452, 1.679, 0.781], [5.694, 8.78, 8.056], [10.081, 8.53, 4.102], [8.076, 3.986, 2.515], [10.415, 5.493, 4.636], [9.991, 4.286, 7.157], [1.965, 6.113, 2.012], [1.697, 1.0, 0.114], [3.889, 2.561, 5.592], [4.886, 0.865, 7.385], [3.132, 8.616, 0.307], [8.807, 0.381, 6.237], [8.183, 8.451, 7.871], [6.258, 4.842, 0.59], [10.401, 6.918, 7.244], [10.237, 1.989, 8.692], [6.446, 1.585, 4.225], [3.27, 9.644, 8.364], [7.828, 10.393, 2.129], [2.249, 6.954, 8.993], [4.417, 1.237, 10.075], [2.424, 1.89, 7.984], [6.625, 2.514, 6.818], [0.618, 3.294, 1.603], [7.511, 7.059, 2.816], [0.322, 9.42, 6.576], [6.968, 2.309, 0.738]], "Y": [[0.212, 0.367, 4.777], [6.095, 6.873, 6.92], [8.999, 8.236, 1.482], [4.007, 5.403, 2.436], [8.781, 2.658, 6.03], [3.266, 5.048, 8.942], [9.012, 6.149, 8.763], [9.629, 10.386, 8.386]], "Zr": [[1.003, 7.135, 3.575], [1.67, 8.187, 7.424], [0.495, 5.177, 0.892], [8.892, 8.577, 5.944], [8.502, 5.626, 3.909], [4.996, 2.968, 0.676]]}}, "structure_relaxed_by_dft": {"cubic_cell_side_angstrom": 10.434, "positions_angstrom": {"Al": [[7.914, 0.742, 0.516], [7.08, 8.997, 9.334], [3.523, 7.048, 5.061], [1.673, 10.383, 1.578], [2.487, 1.591, 6.219], [5.429, 1.51, 5.82], [0.42, 2.382, 10.321], [1.44, 8.05, 10.326], [6.191, 7.834, 3.49], [3.501, 4.256, 5.852], [2.886, 0.738, 9.239], [7.741, 3.923, 0.802], [4.269, 8.316, 9.357], [5.725, 1.513, 8.765], [6.083, 4.021, 7.629], [9.984, 2.128, 2.425], [0.865, 3.135, 7.762], [6.781, 3.169, 3.541], [6.815, 10.398, 3.594], [0.6, 5.511, 6.29], [4.458, 9.022, 1.474], [4.543, 9.586, 6.984], [3.636, 9.861, 4.006], [6.04, 6.575, 0.345]], "O": [[3.52, 4.287, 0.604], [3.308, 10.331, 2.283], [2.066, 4.469, 6.909], [8.641, 9.61, 10.271], [2.43, 0.193, 5.149], [4.844, 6.6, 9.464], [8.053, 6.722, 5.563], [7.274, 9.009, 4.584], [0.042, 6.899, 10.301], [9.088, 4.591, 10.392], [5.134, 7.22, 1.828], [5.314, 3.291, 9.027], [9.91, 6.223, 2.346], [2.982, 8.167, 3.778], [1.232, 3.921, 9.505], [7.13, 0.549, 9.185], [1.753, 6.899, 5.584], [3.781, 7.978, 6.551], [5.567, 9.079, 0.046], [4.717, 4.947, 6.938], [0.693, 0.81, 2.708], [4.884, 10.216, 5.3], [0.854, 9.158, 9.053], [7.352, 4.155, 4.892], [5.206, 3.419, 2.728], [5.407, 9.408, 2.985], [0.843, 8.787, 1.494], [7.521, 7.317, 10.202], [3.321, 5.293, 4.493], [0.81, 2.163, 6.084], [5.291, 6.918, 4.668], [7.172, 5.302, 7.896], [9.304, 2.116, 4.027], [9.394, 1.712, 0.773], [5.682, 8.686, 8.048], [10.071, 8.522, 4.053], [8.076, 3.899, 2.52], [0.006, 5.46, 4.611], [9.967, 4.284, 7.143], [2.008, 6.133, 1.978], [1.675, 1.005, 0.1], [3.891, 2.556, 5.608], [4.883, 0.844, 7.409], [3.129, 8.604, 0.327], [8.746, 0.359, 6.18], [8.171, 8.424, 7.829], [6.228, 4.852, 0.694], [0.014, 6.889, 7.27], [10.192, 1.995, 8.66], [6.463, 1.569, 4.29], [3.277, 9.611, 8.35], [7.781, 10.401, 2.144], [2.332, 6.992, 8.965], [4.406, 1.224, 10.07], [2.421, 1.888, 7.977], [6.596, 2.512, 6.899], [0.608, 3.293, 1.597], [7.549, 6.998, 2.776], [0.302, 9.403, 6.542], [6.923, 2.316, 0.654]], "Y": [[0.21, 0.389, 4.76], [6.149, 6.872, 6.782], [9.022, 8.224, 1.486], [4.046, 5.408, 2.453], [8.752, 2.656, 6.062], [3.293, 5.018, 8.953], [8.996, 6.147, 8.735], [9.6, 10.353, 8.353]], "Zr": [[1.02, 7.116, 3.554], [1.68, 8.182, 7.384], [0.528, 5.172, 0.879], [8.86, 8.574, 5.874], [8.516, 5.588, 3.901], [4.944, 2.932, 0.723]]}}, "run_times": ["melt and quench on the learned potential PET-MAD-S 1.6 (with VASP's single points, to correct its pressure), 6 runs (98 to 101 atoms): 6,445 to 9,892 s each on 4 vCPUs (AMD EPYC).", "r²SCAN+rVV10 relaxation in VASP, 6 runs (98 to 101 atoms): 182 to 486 s each on 16 vCPUs (AMD EPYC, Intel Xeon).", "r²SCAN response to a field in VASP, 4 runs (98 to 101 atoms): 1,216 to 1,580 s each on 16 vCPUs (AMD EPYC).", "r²SCAN+rVV10 force constants in VASP, 4 runs (98 to 101 atoms): 576 to 770 s each on 16 vCPUs (AMD EPYC).", "r²SCAN+rVV10 elastic constants in VASP, 6 runs (98 to 101 atoms): 532 to 837 s each on 16 vCPUs (AMD EPYC, Intel Xeon).", "HSE06 levels in VASP, 4 runs (98 to 101 atoms): 164 to 246 s each on 16 vCPUs (AMD EPYC).", "r²SCAN optical spectrum in VASP, 4 runs (98 to 101 atoms): 543 to 967 s each on 16 vCPUs (AMD EPYC)."]}